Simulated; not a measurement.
{"formula": "In2GaF5", "space_group": "C2/c", "property": "point defect", "of": {"defect": "S on F's site", "site": ["F", "8f", 0.111, 0.1574, 0.6039]}, "method": {"name": "r²SCAN+rVV10 supercell at one k-point, searched from several starting structures in PBEsol, corrected for its size, and set against HSE06's band edges", "program": "VASP 6.6.1, with our DFT code for the band edges and the permittivity, and pydefect 0.10.1 for the correction", "known_error": "Twenty-four acceptors' levels were 0.26 eV from measured ones on average, and mostly too deep; formation energies were 0.5 eV off for Schottky and Frenkel pairs, nearly all in halides, and a like calculation of neutral oxygen vacancies was 0.8 eV off."}, "notes": ["Charges from +3 to −1 were calculated, in a supercell of 80 atoms whose images lie 10.8 Å apart. There, at one mean-value k-point, away from Γ, VASP relaxed 17 defect structures with PBEsol, and then, with r²SCAN+rVV10, the best at each charge that the defect held. A relaxation stops, often at its first step in the second functional, once it is predicted to gain under 4 meV more in the first or 8 meV in the second, and that gain is counted. One that runs out of steps may have up to 50 meV left. The size correction (after Kumagai and Oba) uses a static permittivity of 12 to 40 by axis. Of three sites it is on the one that is lowest at a charge of −1, by 0.06 and 0.31 eV in PBEsol. Its other charges were started only there, and on another site its levels may differ.", "Only the nearest neighbours are listed, so longer bonds may be left out.", "The remaining notes are on the crystal's structure and ground state.", "The gap of a halide in r²SCAN+rVV10 is typically 25 to 35% too narrow, by our tests."], "caution": "Some of these results are doubtful; see the notes after them.", "structure": {"cell": {"a": 17.785, "b": 4.967, "c": 7.229, "beta": 123.61}, "sites": [["In", "8f", 0.1591, 0.5361, 0.5122], ["Ga", "4a", 0, 0, 0], ["F", "4e", 0, 0.8447, 0.25], ["F", "8f", 0.062, 0.3107, 0.1622], ["F", "8f", 0.111, 0.1574, 0.6039]], "relaxed_in": "r²SCAN+rVV10", "starting_structure": "a calculated one from the Alexandria database"}, "values": {"stable_charges": null, "transition_levels": null, "formation_energy_with_fermi_level_at_valence_band_top_eV": null, "formation_energy_with_fermi_level_in_mid_gap_eV": null}, "ground_state": {"method": "r²SCAN+rVV10", "program": "our DFT code", "energy_above_hull_meV_per_atom": 35, "magnetic_order": "none"}, "notes_on_the_results": {"notes": ["The band edges are HSE06's, by our DFT code, 2.9 eV apart. Aligned by the mean electrostatic potential, HSE06's valence-band top lies 0.22 eV below r²SCAN+rVV10's, and its conduction-band bottom 0.29 eV above r²SCAN+rVV10's, whose gap is 2.39 eV with the supercell's settings. Unless it is said below, a deep level stays put while those edges move, so its depth changes by that edge's shift.", "The defect's levels aren't settled, since at a charge of +3 and +1 the whole cell rearranged. Started from the same rearrangement, the perfect supercell gains nothing that matters in PBEsol, so the rearrangement is the defect's own, and reaches too far for this cell.", "The study goes on without counting those runs of the defect, so none of the numbers below is settled. As the Fermi level rises through the gap, the defect's charge goes from +3 to +2, then +1, then 0, then −1. (+3/+2) lies 0.37 eV above the valence-band top and 2.54 eV below the conduction-band bottom. (+2/+1) lies 0.40 eV above the valence-band top and 2.51 eV below the conduction-band bottom. (+1/0) isn't settled: it comes out 0.72 eV above the valence-band top and 2.19 eV below the conduction-band bottom, but would move towards the trapped hole's level by as much as that one is too deep. The crossing (+1/−1) doesn't depend on that, and lies 0.99 eV above the valence-band top. (0/−1) lies 1.25 eV above the valence-band top and 1.66 eV below the conduction-band bottom: its hole traps itself on a single In (one with 2 F and 1 S neighbours). That comes from the closed shell's own orbital, counted from the band edge, which avoids the self-interaction that spreads such a carrier. This level moves with that edge, so HSE06's shift is no part of its depth. A missing state could only deepen the acceptor level.", "At a charge of −1, it has 1 Ga at 2.23 Å and 2 In at 2.80 to 2.91 Å, where F had 1 Ga at 1.85 Å and 1 In at 2.31 Å, and lies 1.0 Å off the site, and one F atom has moved 1.1 Å away from the defect's site. At a charge of +1, it has 1 Ga at 2.29 Å and 1 In at 2.39 Å, where F had 1 Ga at 1.85 Å and 1 In at 2.31 Å, and lies 0.6 Å off the site, and one In atom has moved 1.3 Å off its site. At a charge of +2, with one unpaired electron and 49% of the atoms' spin on one In, it has 1 Ga at 2.34 Å and 2 In at 2.48 to 2.80 Å, where F had 1 Ga at 1.85 Å and 1 In at 2.31 Å, and lies 1.0 Å off the site, and one In atom has moved 1.2 Å off its site. At a charge of +3, it has 1 Ga at 2.36 Å, 2 In at 2.52 to 2.64 Å and 1 F at 2.85 Å, where F had 1 Ga at 1.85 Å, 1 In at 2.31 Å and 1 F at 2.60 Å, and lies 0.6 Å off the site, and 2 In atoms have moved 1.3 to 1.4 Å off their sites. At a charge of 0 the defect has the trapped hole. 47% of its orbital is on one In, with 15% on one S nearby. The In's 2 bonds to F, of 2.38 to 2.48 Å, shorten by between 0.09 and 0.21 Å, and its bond to S, of 2.91 Å, shortens by 0.32 Å. The In moves 0.61 Å relative to those neighbours.", "Formation energy, not settled: 0.99 eV with the Fermi level in mid-gap (−0.30 eV at the valence-band top and −0.46 eV at the conduction-band bottom), under the conditions of growth that favour the defect most, with chemical potentials, counted from the elements at 0 K, of −1.41 eV for S and −3.79 eV for F, in equilibrium with elemental In, solid GaF₃ from the Materials Project, solid InGaF₆ from Alexandria and solid InS from the Materials Project. Where the energy is below zero, the defect would form until it had moved the Fermi level. These energies put the crystal 35 meV per atom above its competing phases of other formulas, so it is taken as level with them, which narrows the chemical potentials' range or fixes them.", "At a charge of 0 the defect can capture an electron from the conduction-band bottom, which frees 1.66 eV. Its luminescence isn't settled, since its levels aren't, so these numbers are only for information. The atoms then move, by 7.6 amu^½ Å in mass-weighted distance, and give 1.00 eV to phonons, so the emission peaks at 0.66 eV. Of that relaxation, 0.31 eV is the correction for the cell's size, mostly for the ions' polarisation beyond it. The motion and its forces are only those within the cell. By the forces that set off that motion, the phonons' mean energy is 29 meV, and so the Huang–Rhys factor is 35. That makes the band 0.40 eV wide at half its height in the cold, and 0.56 eV at 300 K. The two states' parabolas cross 0.11 eV up, which is the classical barrier to capture without light. Any error in HSE06's gap passes into these energies.", "At a charge of +3 and +1 at least one starting structure didn't settle, or rearranged the whole cell, and is left out.", "These further numbers aren't settled. States at a charge of +3 and +1 aren't counted, since the whole cell rearranged. If they are counted, then by r²SCAN+rVV10's own states, at +3, +2, +1, 0 and −1, without the trapped one, (+3/+1) lies 0.69 eV above the valence-band top, and (+1/−1) lies 1.20 eV above the valence-band top.", "The remaining notes are on the crystal's structure and ground state.", "The crystal's relaxation moved far from the starting structure."]}, "run_times": {"this_property": ["Our DFT code, r²SCAN single point (16 atoms, 50 k-points): 10 s on 4 vCPUs (AMD EPYC).", "Our DFT code, r²SCAN single point (16 atoms, 160 k-points): 9 s on 16 vCPUs (AMD EPYC).", "Our DFT code, r²SCAN single point with band energies (16 atoms, 50 k-points, bands at 102 k-points): 12 s on 16 vCPUs (AMD EPYC).", "Our DFT code, r²SCAN single point with band energies, 2 runs (16 atoms, 50 k-points): 13 s (bands at 17 k-points) and 16 s (bands at 31 k-points) on 4 vCPUs (AMD EPYC).", "Our DFT code, HSE06 single point with band energies (16 atoms, 50 k-points, bands at 4 k-points): 2.8 min on 16 vCPUs (AMD EPYC).", "Our DFT code, r²SCAN single point with band energies (16 atoms, 72 k-points, bands at 4 k-points): 13 s on 4 vCPUs (AMD EPYC).", "Our DFT code, r²SCAN DFPT Γ-point phonons, permittivity and Born charges with their ground state (16 atoms, 72 k-points, further k-points of its own for the field's response): 65 s on 16 vCPUs (AMD EPYC).", "pydefect, finite-size charge corrections, 23 runs: 2 to 4 s each on 4 vCPUs (AMD EPYC), summing to 68 s.", "Its runs, timed or not, include those on the perfect crystal, and any on an element, but not those behind its hull of competing phases."]}}